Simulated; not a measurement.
{"formula": "CaCuGe2O6", "space_group": "P2_1/c", "property": "magnetic ground state among collinear orders", "method": {"name": "r²SCAN+U (U = 3 eV on Cu)", "program": "dft", "known_error": "It can choose the wrong order, or give one to a crystal that really has none, and on three antiferromagnets of divalent Cu in our tests, r²SCAN with a U made the strongest coupling 1.3 to 1.9 times the measured one. Its competing phases and elements may have used one too. Put on one zero, their energies agreed within 0.13 meV per atom in nine of ten, but about one magnetic run in fifty ended in another state."}, "notes": ["The moments are spins alone, and a site's is that within a sphere whose radius is about 0.4 of its atom's shortest bond.", "A label such as O3 counts that element's sites, in the structure's order.", "In our tests on ten oxides and oxychlorides of divalent Cu, the gap in r²SCAN with a U missed measured ones by 0.4 eV on average, and was from 1.0 too narrow to 0.4 too wide."], "caution": "Some of these results are doubtful; see the notes after them.", "structure": {"cell": {"a": 10.125, "b": 9.215, "c": 5.192, "beta": 104.03}, "sites": [["Ca", "4e", 0.2146, 0.0462, 0.0283], ["Cu", "4e", 0.2742, 0.662, 0.03], ["Ge", "4e", 0.0076, 0.1487, 0.4182], ["Ge", "4e", 0.45, 0.1508, 0.6557], ["O", "4e", 0.0648, 0.5229, 0.8267], ["O", "4e", 0.1002, 0.2507, 0.6957], ["O", "4e", 0.1597, 0.68, 0.2783], ["O", "4e", 0.351, 0.0137, 0.7287], ["O", "4e", 0.3735, 0.6373, 0.7589], ["O", "4e", 0.398, 0.1915, 0.3088]], "relaxed_in": "r²SCAN+U (U = 3 eV on Cu)", "starting_structure": "a measured one from the Crystallography Open Database"}, "values": {"magnetic_order": "antiferromagnetic", "kind_of_order_is_decided_in_this_method": true, "net_moment_μB_per_formula_unit": 0.0, "site_moments_μB": {"Cu": [0.72, -0.72], "O3": [0.11, -0.11], "O4": [0.05, -0.05], "O5": [0.05, -0.05]}, "list_of_orders": [{"order": "spins opposed in none of the Cu–Cu pairs at 3.06 Å, all at 5.53 Å and none at 6.24 Å", "energy_meV_per_magnetic_atom": -2.5}, {"order": "the ground state's order (spins opposed in none of the Cu–Cu pairs at 3.06 Å, all at 5.53 Å and all at 6.24 Å)", "energy_meV_per_magnetic_atom": -2.4}, {"order": "spins opposed in half of the Cu–Cu pairs at 3.06 Å, all at 5.53 Å and all at 6.24 Å", "energy_meV_per_magnetic_atom": -1.7}, {"order": "spins opposed in half of the Cu–Cu pairs at 3.06 Å, all at 5.53 Å and none at 6.24 Å", "energy_meV_per_magnetic_atom": -1.7}, {"order": "spins opposed in all of the Cu–Cu pairs at 3.06 Å, all at 5.53 Å and all at 6.24 Å", "energy_meV_per_magnetic_atom": -1.3}, {"order": "parallel spins", "energy_meV_per_magnetic_atom": 0}]}, "measured": ["Measurements find no magnetic order, down to 4.2 K, by magnetic susceptibility (with a spin-singlet ground state; quoted by Valentí et al., arXiv:cond-mat/0202310, 2002)."], "ground_state": {"method": "r²SCAN+U", "program": "dft", "energy_above_hull_meV_per_atom": 26}, "notes_on_the_results": {"notes": ["By their coarse meshes of k-points, the list's energies can be several meV off.", "Spins are parallel out to 5.19 Å, and opposed in all of the Cu–Cu pairs at 5.53 Å and in all at 6.24 Å. The spins form alternating (100) layers, 4.4 to 5.4 Å apart.", "This is the lowest state found from 14 collinear starts. The list's distances and energies, per Cu, are from rougher runs with fewer k-points, on the structure relaxed from parallel spins. With the full k-points, and relaxed only where that promised a gain, this state lies 2.4 meV per Cu below parallel spins. Relaxing this order promised next to no gain, so its structure is the one to which the parallel start relaxed. The order that is lowest in the list has no final run to set against this one, so the pattern of the opposed spins is in doubt. The list leaves out further states, from −1.0 up.", "The electrons with a U may settle in several states, and this is the lowest that a search found in this cell."]}}